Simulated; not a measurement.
{"formula": "TlYFeCl6", "space_group": "C2", "property": "magnetic ground state among collinear orders", "method": {"name": "r²SCAN+U+rVV10 (U = 2.5 eV on Fe)", "program": "dft", "known_error": "On oxides and halides with a U in our tests, it told rightly whether a magnet has a net moment or is an antiferromagnet in 158 of 184, missed measured ordered moments by 0.3 μB on average, and gave an order to 10 of 11 that really have none. Its competing phases and elements may have used any of our builds. Put on one zero, their energies agreed within 0.13 meV per atom in nine of ten, but about one magnetic run in fifty ended in another state."}, "notes": ["The moments are spins alone, and a site's is that within a sphere whose radius is about 0.4 of its atom's shortest bond.", "A label such as Cl1 counts that element's sites, in the structure's order.", "The values with spin–orbit coupling rest on a further run, with no atom moved and the spins started along c. All the others leave it out.", "The crystal's structure is within 0.1 Å of space group P312.", "In our tests on five chlorides and bromides, the gap in r²SCAN with a U was up to 1.5 eV too narrow.", "With a U, an order of the d orbitals can distort a crystal far more than it really does."], "caution": "Some of these results are doubtful; see the notes after them.", "structure": {"cell": {"a": 6.688, "b": 11.566, "c": 6.779, "beta": 90.3}, "sites": [["Tl", "2a", 0, 0, 0], ["Y", "2b", 0, 0.3309, 0.5], ["Fe", "2b", 0, 0.6663, 0.5], ["Cl", "4c", 0.1261, 0.5077, 0.7149], ["Cl", "4c", 0.1732, 0.8097, 0.714], ["Cl", "4c", 0.1987, 0.1838, 0.7214]], "relaxed_in": "r²SCAN+U+rVV10 (U = 2.5 eV on Fe)", "starting_structure": "a calculated one from the Alexandria database"}, "values": {"magnetic_order": "ferromagnetic", "kind_of_order_is_decided_in_this_method": false, "net_moment_μB_per_formula_unit": 4.0, "magnetisation_T": 0.18, "site_moments_μB": {"Fe": 3.63, "Cl1": 0.03}, "with_spin_orbit": {"sizes_of_spin_moments_μB": {"Fe": 3.62}, "net_spin_moment_μB_per_formula_unit": 4.0}, "without_it_on_the_same_k_points": {"sizes_of_spin_moments_μB": {"Fe": 3.63}, "net_spin_moment_μB_per_formula_unit": 4.0}, "list_of_orders": [{"order": "spins opposed in 2/3 of the Fe–Fe pairs at 6.68 Å and none at 6.78 Å", "energy_meV_per_magnetic_atom": -0.3}, {"order": "spins opposed in none of the Fe–Fe pairs at 6.68 Å and all at 6.78 Å", "energy_meV_per_magnetic_atom": -0.3}, {"order": "spins opposed in 2/3 of the Fe–Fe pairs at 6.68 Å and all at 6.78 Å", "energy_meV_per_magnetic_atom": -0.3}, {"order": "parallel spins", "energy_meV_per_magnetic_atom": 0}]}, "ground_state": {"method": "r²SCAN+U+rVV10", "program": "dft", "energy_above_hull_meV_per_atom": 41}, "notes_on_the_results": {"notes": ["By their coarse meshes of k-points, the list's energies can be several meV off.", "The lowest orders that were compared lie within 1 meV per magnetic atom of each other, so in this method the crystal would order only below about 10 K, if at all, unless other pairs of spins couple more strongly.", "The crystal's relaxation began in space group P312 with 9 atoms in the primitive cell, and didn't keep that symmetry.", "The magnetic order is undecided, since the lowest states are too close to rank with confidence. One of them has opposed spins and no net moment, and the values are for another.", "No state is clearly lower than this one, of those found from seven collinear starts. The list's distances and energies, per Fe, are from rougher runs with fewer k-points, on the structure relaxed from parallel spins. With the full k-points, and relaxed only where that promised a gain, the best other state lies 0.3 meV per Fe lower. That is so slight that parallel spins are shown by convention. The gap depends on the order: in r²SCAN+U+rVV10 and on the same k-points, another state, with opposed spins and no net moment, has a gap that is 0.08 eV wider. The list leaves out the state without moments, which lies at +2205.", "The electrons with a U may settle in several states, and this is the lowest that a search found in this cell. The orbitals with a U have less symmetry than the starting structure, and the atoms were free to follow. A run that starts from free atoms' orbitals, with high parallel spins, ends instead in another insulating state. That lies 4 meV per atom above the lowest state that a search of the orbitals finds, with both on a starting guess that a learned potential had relaxed and DFT hadn't."]}}